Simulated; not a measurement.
{"formula": "Ba2CeTcO6", "space_group": "Fm-3m", "property": "relaxed structure and formation energy", "method": {"name": "r²SCAN", "program": "dft", "known_error": "On oxides and halides in our tests, it missed measured formation enthalpies by 0.07 eV per atom and volumes by 1% on average. Its competing phases and elements may have used any of our builds. Put on one zero, their energies agreed within 0.13 meV per atom in nine of ten, but about one magnetic run in fifty ended in another state."}, "notes": ["A learned potential took the relaxation's first steps, and DFT finished it. No distortion of lower symmetry was looked for, except any that an order of spins or orbitals brings, so the crystal may be unstable against one.", "The hull is built from a list of measured and predicted phases of these elements, in the same method. Most of those were relaxed by a learned potential and then loosely by DFT, which in a few left the potential's cell as it was.", "In our tests the cohesive energies of 22 transition metals missed by 0.4 eV per atom on average, and a compound carries its elements' errors in proportion.", "The density takes Tc's mass number as 98.", "The formation energy is relative to bcc Ba, fcc Ce, hcp Tc and O₂ molecules.", "Our list of phases has no other structure of this formula, so none was compared.", "Technetium has no stable isotope, so this crystal is radioactive.", "Its gap is called direct or indirect in the zone of the magnetic cell, which is twice as large as the crystal's primitive cell and folds its bands.", "r²SCAN can choose the wrong magnetic order, or give one to a crystal that really has none."], "caution": "Some of these results are doubtful; see the notes after them.", "structure": {"cell": {"a": 8.473}, "sites": [["Ba", "8c", 0.25, 0.25, 0.25], ["Ce", "4a", 0, 0, 0], ["Tc", "4b", 0.5, 0.5, 0.5], ["O", "24e", 0.2628, 0, 0]], "relaxed_in": "r²SCAN", "before_relaxation": {"source": "a calculated one from the Alexandria database", "space_group": "Fm-3m", "cell": {"a": 8.552}, "sites": [["Ba", "8c", 0.25, 0.25, 0.25], ["Ce", "4a", 0, 0, 0], ["Tc", "4b", 0.5, 0.5, 0.5], ["O", "24e", 0.2627, 0, 0]]}}, "values": {"formation_energy_eV_per_atom": -2.935, "energy_above_hull_meV_per_atom": 0, "cohesive_energy_eV_per_atom": 6.07, "band_gap_eV": 0.9, "gap_is_direct": true, "least_direct_gap_eV": 0.9, "density_g_per_cm3": 6.65, "volume_Å3_per_atom": 15.21, "magnetic_order": "antiferromagnetic", "kind_of_order_is_decided_in_this_method": true, "net_moment_μB_per_formula_unit": 0.0, "dimensions_of_bonding": 3, "is_polar": false, "nearest_neighbours_Å": {"Tc–O": 2.01, "Ce–O": 2.23, "Ba–O": 3.0}, "neighbours": {"Ba": "12 O at 3.00 Å [BaO₁₂ cuboctahedron]", "Ce": "6 O at 2.23 Å [CeO₆ octahedron]", "Tc": "6 O at 2.01 Å [TcO₆ octahedron]", "O": "1 Tc at 2.01 Å, 1 Ce at 2.23 Å and 4 Ba at 3.00 Å"}, "shortest_distances_of_other_pairs_Å": {"Ba–Ce": 3.67, "Ba–Tc": 3.67}, "lowest_mixture_of_other_formulas": [{"formula": "BaCeO3", "space_group": "Pnma", "share_of_atoms": 0.5, "formation_energy_eV_per_atom": -3.428, "structure_is_from": "the Materials Project"}, {"formula": "BaTcO3", "space_group": "P6_3/mmc", "share_of_atoms": 0.5, "formation_energy_eV_per_atom": -2.416, "structure_is_from": "the Materials Project"}], "energy_above_that_mixture_meV_per_atom": -13}, "notes_on_the_results": {"notes": ["Through its 12 O, Ba shares faces with 6 Ba, 4 Ce and 4 Tc, and corners with 12 Ba. Through its 6 O, Ce shares faces with 8 Ba, and corners with 6 Tc. Through its 6 O, Tc shares faces with 8 Ba, and corners with 6 Ce.", "Without a U, the gap in r²SCAN of a compound with moments on an open d shell can be several times too narrow."]}, "run_times": {"relaxation_and_ground_state": ["The learned potential PET-MAD, first guess at the structure, which DFT may not use (10 atoms): 12 s on 4 vCPUs (AMD EPYC).", "r²SCAN single point, 9 runs: from 3 s (10 atoms, 5×5×5 k-mesh, light settings) to 15 s (20 atoms, 64 k-points, spin-polarised, light settings) on 4 vCPUs (AMD EPYC), summing to 79 s.", "r²SCAN single point (20 atoms, 150 k-points, spin-polarised): 15 s on 16 vCPUs (AMD EPYC).", "r²SCAN relaxation (10 atoms, 5×5×5 k-mesh, spin-polarised, 5 steps): 9 s on 4 vCPUs (AMD EPYC).", "r²SCAN single point with band energies, 2 runs (20 atoms, 150 k-points, spin-polarised): 17 s (bands at 22 k-points) and 24 s (bands at 68 k-points) on 16 vCPUs (AMD EPYC).", "Together these used 22 vCPU-minutes."]}}